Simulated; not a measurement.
{"formula": "Sr3RhCu3", "space_group": "C2/m", "property": "plasma frequency and Fermi velocity", "method": {"name": "r²SCAN", "program": "The DFT code and BoltzTraP2 26.3.1", "known_error": "In our tests on 28 metals, its plasma frequencies missed the measured ones by 13% in the median and were mostly too high, most of all in the magnets Fe and FeSn, at 1.7 and 2.6 times the measured."}, "notes": ["BoltzTraP2 interpolated the bands from 1256 irreducible k-points. The sums over the Fermi surface are at 300 K, without spin–orbit coupling. The plasma frequency is Drude's, unscreened. All electrons are taken to have one mean free path λ, which isn't calculated. Correlations that make electrons heavier are left out."], "values": {"plasma_frequency_eV": 2.76, "rms_fermi_velocity_1e5_m_per_s": 4.38, "resistivity_times_mean_free_path_1e-16_ohm_m2": 31.1, "lowest_plasma_frequency_eV": 2.34, "highest_plasma_frequency_eV": 3.03, "resistivity_times_mean_free_path_along_best_axis_1e-16_ohm_m2": 26.9, "resistivity_times_mean_free_path_along_worst_axis_1e-16_ohm_m2": 44.2}, "structure": {"cell": {"a": 11.254, "b": 4.291, "c": 15.266, "beta": 108.16}, "sites": [["Sr", "4i", 0.0206, 0, 0.3889], ["Sr", "4i", 0.1076, 0, 0.9208], ["Sr", "4i", 0.2467, 0, 0.2388], ["Rh", "4i", 0.2779, 0, 0.625], ["Cu", "4i", 0.2955, 0, 0.4638], ["Cu", "4i", 0.4143, 0, 0.9244], ["Cu", "4i", 0.4537, 0, 0.7715]], "relaxed_in": "r²SCAN", "starting_structure": "a calculated one from the Alexandria database"}, "ground_state": {"method": "r²SCAN", "program": "dft", "energy_above_hull_meV_per_atom": 69, "magnetic_order": "none"}, "notes_on_the_results": {"notes": ["The plasma frequency is 3.03 eV at 2° from the normal to the ab plane, 2.87 along b and 2.34 at 2° from a, with a root mean square of 2.76. On their own k-mesh, these sums have 0.38 states per eV and atom at the Fermi level.", "The resistivity times λ is 26.9 × 10⁻¹⁶ Ω m² at 4° from the normal to the ab plane, 27.2 along b and 44.2 at 4° from a, with a harmonic mean of 31.1."]}, "run_times": {"this_property": ["r²SCAN single point with band energies, 8 runs (14 atoms, 144 k-points): from 16 s (bands at 64 k-points) to 2.1 min (bands at 320 k-points) on 16 vCPUs, summing to 7.3 min.", "BoltzTraP2, band interpolation and Boltzmann transport, 4 runs (14 atoms, 6 bands): from 2 s (64 irreducible k-points) to 7 s (1,256 irreducible k-points) on 4 vCPUs (Intel Xeon), summing to 15 s.", "Together these used 2.0 vCPU-hours."]}}